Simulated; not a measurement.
{"film": "amorphous In–Ga–Zn oxide (In:Ga:Zn = 3:2:1)", "defect": "a doubly ionised oxygen vacancy", "series": "Oxygen vacancies in whole cells of amorphous In–Ga–Zn oxides, from film to film", "method": "Plane-wave PAW DFT in our DFT code, at the one k-point (¼, ¼, ¼) and at the film's own fixed lattice. r²SCAN found the structures, with the middle of a smooth cutoff at 330 eV in the searches and then at 540 eV. HSE06, DD-PBE0 and HISS are single points at those structures, at 510 eV. DD-PBE0 has 1/ε∞ = 0.267 of exact exchange, by the film's calculated ε∞, and HISS is a double range-separated hybrid. An even number of electrons was relaxed without spin, and then tested for a lower magnetic state in r²SCAN, but not in the hybrids. \"HSE06, relaxed\" has each structure converged again in HSE06. The search alone was at the k-point (½, ½, ½). A site is named by the metals about its O in the perfect film. A vacancy's site is the O's place that is left over when all O are matched to those by the least movement. The vacancy was relaxed at every O, and again with each near O halfway into it. Further starts came from a learned potential, which relaxed nine hard shakes at every O, and annealed the 16 lowest sites for 16 ps at up to 900 K. The neutral vacancy was relaxed at every O and about the lowest ionised forms, with metals drawn together, but had no anneal of its own, which may raise the level. A neutral form counts only if it keeps its electrons, though one that gives them to the conduction band may lie lower. A minimum or a hop wasn't kept if its atoms that move over 0.5 Å (16 or more, for a neutral form) form a chain across the cell, and so join their own images. A glass can relax for good when it's disturbed. So at low or limiting minima the defect was undone and the film relaxed, and any gain of over 0.05 eV was added back there, and at each minimum that is nearer to that film than to the first. That test can miss a gain, so a low site may still owe some of its depth to one. It can also find a gain that a form hadn't taken, which puts that form too high. A vacancy's O was put back in its own place and in other holes, 24 of them for the lowest sites. A minimum's chain across the cell was counted from the first film. But once the search had ended, up to two refused minima of charge +2 were tested further, if they lay over 0.05 eV under the lowest and had no chain as counted from a film that had relaxed for good. Each was kept if it stayed that low after more tests for a gain, and also after allowing for its change against plain vacancies in a cell four times as large. A gain that those tests found was also added back at any kept minimum that is nearer to its film than to every earlier one. The table's energies are r²SCAN single points at 540 eV on the search's structures. An O's lowest minimum may also be one that the search for hops came upon, and the low sites were searched hardest. The cell's lowest were relaxed again at 540 eV. A linear fit of ours, of the hybrids' energies to interatomic distances, then picked any further minima of charge +2 that a hybrid might put under the lowest, and up to three of those were converged too. One was passed over if it lay in another relaxed film, or if its own or a neighbour's undoing showed a gain in r²SCAN, or by that fit one of over half its depth in a hybrid. No value is the fit's. A formation energy has the Fermi level at the same method's conduction edge, with the atoms at rest, counts O from ½O₂ and H from ½H₂, and has Kumagai and Oba's correction for a charge's images, as the mean over the cell's converged structures at that charge. The level is the Fermi level at which the lowest forms that were found at the two charges tie, wherever they lie in the cell. It's counted from that edge, so one in the gap is negative. Lengths, charges and harmonic wavenumbers are r²SCAN's. In, Ga and Zn count as bonded to O within 2.65, 2.35 and 2.5 Å, and to H within 2.45, 2.2 and 2.25. A bond to O is broken or made if it passes that by 0.15 Å on both sides.", "film's_making": "The film is modelled by 8 cubic, periodic and stoichiometric cells of 174 atoms, with no surface and no hydrogen of their own. A learned potential cooled each from a melt, at 10 K/ps from 1,900 to 700 K, at no pressure. r²SCAN relaxed the cells to zero pressure, though a cube keeps a shear stress of about 1 GPa, and aged them: it put a vacancy (neutral, and +2) or a proton at each O, or a hydride beside each metal atom, relaxed, undid that and relaxed again, and kept any form that was over 0.04 eV lower with no O–O or metal–metal bond. A wider search can still find lower ones. A sputtered or ALD film isn't made so, and its structure may differ.", "known_errors": "In six cells of different compositions, r²SCAN's search for the ionised vacancy went on with more starts at every O, about 65% more hops and a longer anneal at 1,000 K, which lowered the lowest site in two, by 0.05 and 0.15 eV (2 and 10% of the long-range barrier). None of those cells was of lowered density. A minimum that is nearer to several relaxed films than to the first takes the greatest of their gains, which may be too much. At the search's own sites every method takes r²SCAN's gain, which the lowest has in about a third of the cells. Some of a site's depth in a hybrid may be a gain of the film's that r²SCAN lacks. The remaining tests were of defects at single sites in such films. Forms in five compositions were relaxed again in cells eight times as large, in r²SCAN at the lower cutoff and with no new search. Some bare vacancies then gave their electrons to the band, and fell by 0.4 to 1.5 eV (30% of r²SCAN's gap or more), so the small cell can hold forms that a film wouldn't. They were all three neutral ones whose filled level lay within 0.3 eV of the conduction edge, three of 13 from there to 0.7, and seven of nine at +1 within 0.6, but none of 13 deeper forms. With electrons kept at the defect, 39 levels moved by 0.05 eV (root mean square; 4% of that gap), and 81 formation energies by 0.06, but 20 others, in which more than five atoms move over 0.5 Å, by 0.18 (15%). At the same structures, 16 r²SCAN levels differed in VASP by 0.04 eV, and 40 formation energies by 0.07 (root mean squares; 3 and 5% of the gap). From each method's conduction edge, 29 levels lay on average 0.57 eV higher in r²SCAN than in the RPA with G₀W₀'s edge, and 0.40 higher in HSE06 (19 and 14% of G₀W₀'s gap). DD-PBE0's and HISS's differed from the RPA's by 2 and 5% of it (root mean squares), though their gaps are 17% wider.", "lab_check": "We found no measured thermodynamic level or formation energy of this defect in an amorphous film, so those and their trends with composition are unchecked. In crystalline ZnO, each method makes the vacancy deep, with no stable +1 charge, as is observed. Its filled level's depth there was 32% (1.0 eV) less than its absorption peak's energy in HSE06, which misses our bar of 0.8 eV, and 9 to 11% less in DD-PBE0 and HISS. With no bar set, 53 neutral vacancies' filled levels in amorphous InGaZnO₄ were compared with the mean optical depths of states in two sorts of transistor, which were put down to vacancies only by comparison with DFT. On average HSE06's were 17 and 31% too shallow, DD-PBE0's 36 and 13% too deep, and HISS's within 15%. HSE06's gap of amorphous InGaZnO₄ is 21% under measured ones, and DD-PBE0's and HISS's are 8 to 9% over.", "cell": {"name": "cell 4", "atoms": "In36 Ga24 Zn12 O102", "side_Å": 13.03, "film's_density_g/cm³": 6.15, "defects_per_cm³": "5e+20"}, "table_in_r²SCAN": {"columns": "the O that was taken out and its metals; after a plain relaxation, the O whose place is vacant, the furthest move of an atom in Å and the energy; and the energy of the lowest minimum that was found with the first O's place vacant. Energies are in eV, over the table's lowest.", "rows": ["72 InGaZn2 72 1.2 2.18 2.18", "73 In3Ga 73 0.4 3.78 3.78", "74 In3Ga 127 2.4 0.24 3.56", "75 In3 75 0.7 1.01 1.01", "76 In2Ga 76 0.9 1.07 0.57", "77 In2Zn 77 0.5 2.95 2.36", "78 InGa2Zn 78 1.2 1.14 1.12", "79 InGa3 79 1.1 1.53 1.31", "80 In2Ga 80 1.0 0.63 0.63", "81 Ga3Zn 81 1.1 1.00 0.30", "82 InGaZn 82 0.9 1.51 1.51", "83 In4 83 0.8 2.34 1.76", "84 InGa2Zn 84 1.4 0.72 0.67", "85 In3Zn 127 2.5 0.24 1.04", "86 InGa2Zn 86 1.5 2.79 2.79", "88 In2Ga 88 1.2 0.70 0.70", "89 In2Ga2 89 0.7 1.27 1.03", "90 InGaZn2 90 0.7 2.17 2.17", "91 In3 91 0.9 0.78 0.66", "92 In3 154 2.2 1.21 1.41", "93 In3Zn 93 1.3 0.40 0.24", "94 In3Ga 93 1.7 0.75 none", "95 InGa2 95 1.5 1.24 0.74", "96 InGaZn2 96 1.4 1.12 1.12", "97 InGa2 97 1.1 3.18 2.27", "98 InGaZn 98 0.9 1.60 0.38", "99 In3Ga 99 0.4 2.62 2.62", "100 In3Ga 100 0.4 1.71 1.71", "101 In2GaZn 101 1.0 2.12 2.12", "102 In2Ga 102 1.2 1.95 1.94", "103 In2Ga2 103 1.3 1.21 0.89", "104 In3Zn 104 1.3 1.26 1.05", "105 In3Zn 105 0.8 2.31 2.31", "106 InGaZn 106 1.3 0.89 0.35", "107 InGa2 107 0.8 1.87 1.78", "108 InGaZn2 108 1.1 1.33 0.92", "109 In2GaZn 109 0.6 1.53 1.53", "110 In3Ga 123 2.9 0.91 none", "111 In3Zn 111 0.5 2.33 2.33", "112 InGaZn 112 1.3 1.66 0.96", "113 InGaZn 113 1.4 0.55 0.00", "114 In2Ga 114 0.9 0.90 0.58", "115 In2Ga 115 0.7 2.13 2.04", "116 In4 116 0.8 2.41 2.41", "117 In3Zn 117 0.9 0.98 0.26", "118 InGa2 173 3.1 0.42 0.88", "119 InZn2 119 1.6 0.93 0.84", "120 In2Ga 84 1.5 0.72 0.87", "121 GaZn2 121 1.1 0.80 0.80", "122 In3Ga 122 0.5 1.81 1.72", "123 InGaZn 123 1.2 0.91 0.91", "124 In2GaZn 124 1.2 0.74 0.74", "125 In4 145 1.7 1.66 1.92", "126 InGaZn 126 1.4 1.37 1.37", "127 InGa2 127 0.8 0.24 0.14", "128 In3GaZn 128 0.9 0.75 0.51", "129 In2Zn2 129 0.5 1.67 1.67", "130 In2GaZn 130 1.4 2.24 2.24", "131 In2Ga 131 0.5 1.60 1.59", "132 In2Ga 89 2.1 1.27 1.89", "133 Ga2Zn 144 2.6 1.44 none", "134 In2Ga 134 1.2 1.66 1.66", "135 InGa2 135 1.1 2.36 2.36", "136 In3Ga 136 0.6 2.50 2.17", "137 In3Ga 137 1.1 1.77 1.18", "138 In2Ga 138 1.3 2.20 1.84", "139 InGa2 118 1.6 1.41 1.69", "140 In2Ga2 122 1.5 2.18 1.89", "141 InGa2 141 0.5 2.28 1.40", "142 In3 131 2.3 1.60 none", "143 Ga2Zn2 143 1.2 1.77 0.97", "144 In3 144 0.7 1.45 1.44", "145 In3 145 1.3 0.94 0.79", "146 In3Ga 146 0.6 2.20 2.20", "147 In2Zn 147 0.8 1.74 0.50", "148 In4 148 0.9 1.60 1.60", "149 In3Ga 149 1.2 1.06 0.92", "150 InGa2 150 1.0 1.74 1.74", "151 In2Ga2 88 1.7 1.02 0.78", "152 InGa2 152 0.4 3.02 2.93", "153 In3Ga 153 0.4 1.58 1.58", "154 In2Ga2 154 1.1 1.13 1.13", "155 In3Ga 155 0.8 2.38 1.65", "156 GaZn2 156 0.6 2.27 2.20", "157 In2Ga 157 1.1 1.40 1.40", "158 In2Ga2 158 0.9 1.49 1.41", "159 In3Zn 159 0.7 1.27 1.20", "160 In3Zn 160 0.5 2.22 1.79", "161 InGa2 161 1.1 2.07 1.22", "162 In3Zn 162 0.7 1.65 1.52", "163 In2GaZn 163 1.4 1.26 1.25", "164 InGa2Zn 164 0.9 1.97 1.86", "165 InGa2Zn 165 0.6 1.63 1.63", "166 In3Ga 168 1.8 1.89 2.02", "167 In2GaZn 167 1.4 1.06 1.06", "168 In3 168 1.0 1.89 1.69", "169 In2Zn 169 1.5 1.93 1.93", "170 In2Ga 170 0.3 2.06 2.05", "171 Ga2Zn 173 2.9 0.37 1.60", "172 In3Ga 172 0.4 1.74 1.74", "173 In3Ga 173 0.8 0.37 0.37"], "after_a_plain_relaxation": {"mean_eV": 1.53, "standard_deviation_eV": 0.7, "mean_by_metals_eV": {"InGaZn": "1.21 at 7 sites", "In3": "1.27 at 7 sites", "In2Ga2": "1.38 at 6 sites", "In2Ga": "1.41 at 13 sites", "In3Zn": "1.41 at 9 sites", "In2GaZn": "1.49 at 6 sites", "InGa2Zn": "1.65 at 5 sites", "InGaZn2": "1.70 at 4 sites", "In3Ga": "1.71 at 16 sites", "InGa2": "1.80 at 11 sites", "In4": "2.00 at 4 sites", "In2Zn": "2.21 at 3 sites"}}}, "O_whose_plain_relaxation_failed_or_spanned_the_cell": {"In2GaZn": 1}, "cell's_gap_eV": {"r²SCAN": 1.33, "HSE06": 2.38, "DD-PBE0": 3.24, "HISS": 3.36, "HSE06, relaxed": 2.49}, "lowest_at_charge_+2": [{"site": "O 113 (InGaZn)", "its_metals_in_the_perfect_film_(and_how_many_O_each_has)": "Ga at 1.82 Å (4 O), Zn at 1.93 Å (4 O), In at 2.16 Å (5 O)", "film's_change": {"furthest_move": "Zn by 1.87 Å", "move_over_0.5_Å": "4 Zn, 10 O, 1 Ga and 1 In", "bonds_broken": "3 In–O, 3 Ga–O and 6 Zn–O", "bonds_made": "2 In–O, 4 Ga–O and 6 Zn–O"}, "atoms_within_3.5_Å_xyz": "O 0.37 -1.60 -0.23; Ga 1.41 -0.28 -1.14; O 1.82 1.32 -0.31; In -1.12 -1.85 1.53; O -0.90 -0.24 2.86; O -2.31 1.82 0.73; O 1.01 0.05 -2.88; O -1.67 -1.46 -2.23; Ga -0.60 -2.81 -1.46; O -0.24 2.67 -1.86; O 3.03 -1.11 -0.70; Ga 1.19 3.07 -0.74; In 2.19 -2.59 0.69; Zn -2.41 2.19 -1.18; O 0.83 -2.45 2.31; Zn 0.98 -0.35 3.31", "formation_energy_eV": {"r²SCAN": 1.58, "HSE06": 1.61, "DD-PBE0": 2.35, "HISS": 2.5, "HSE06, relaxed": 1.75}}, {"site": "O 127 (InGa2)", "its_metals_in_the_perfect_film_(and_how_many_O_each_has)": "Ga at 1.82 Å (4 O), Ga at 1.83 Å (4 O), In at 2.11 Å (6 O)", "film's_change": {"furthest_move": "Zn by 1.74 Å", "move_over_0.5_Å": "5 Zn, 10 O and 3 Ga", "bonds_broken": "4 In–O, 1 Ga–O and 7 Zn–O", "bonds_made": "3 In–O, 2 Ga–O and 8 Zn–O"}, "atoms_within_3.5_Å_xyz": "O -1.79 1.01 -0.37; Ga 2.08 0.73 0.22; O 0.88 1.94 -0.68; In -1.61 0.42 1.58; Ga 0.40 -2.21 0.71; O 1.92 -1.46 0.00; O -0.52 -1.36 2.15; O 1.70 0.16 1.96; O -0.69 -2.60 -0.68; O 0.73 -0.91 -2.80; O -0.43 2.09 2.27; In -1.07 2.70 -1.16; O -2.98 -1.06 0.76; Ga -0.57 -2.13 -2.45; O 3.12 0.48 -1.30; O -2.23 -1.12 -2.45", "formation_energy_eV": {"r²SCAN": 1.72, "HSE06": 1.81, "DD-PBE0": 2.56, "HISS": 2.8, "HSE06, relaxed": 1.94}}], "lowest_at_charge_0,_from_216_starts": [{"site": "O 108 (InGaZn2)", "trapped_electrons": {"of_the_highest_filled_level": "In with 3 O has 23% (and gains 0.72 e), Ga with 3 O has 13% (and gains 0.43 e)", "closest_of_those_metals": "In–Ga at 2.73 Å, against 3.38 in the perfect film"}, "film's_change": {"furthest_move": "Zn by 1.45 Å", "move_over_0.5_Å": "3 Zn, 2 O, 1 In and 1 Ga", "bonds_broken": "2 In–O, 1 Ga–O and 2 Zn–O", "bonds_made": "1 Ga–O and 3 Zn–O"}, "atoms_within_3.5_Å_xyz": "In 0.50 0.61 -1.06; Ga 0.83 -1.74 0.29; O -0.95 -0.74 2.45; O -1.11 1.99 -1.58; Zn -2.12 1.92 0.17; O -1.50 -2.13 -1.22; O 1.95 -1.18 1.81; O 0.62 -0.11 -3.06; O 2.10 2.07 -1.15; O -1.14 2.47 1.61; O 2.08 -2.19 -1.01; Zn 0.70 -0.37 3.34", "formation_energy_eV": {"r²SCAN": 2.75, "HSE06": 2.54, "DD-PBE0": 2.58, "HISS": 2.92, "HSE06, relaxed": 2.56}}, {"site": "O 91 (In3)", "trapped_electrons": {"of_the_highest_filled_level": "In with 4 O has 21% (and gains 0.59 e), In with 4 O has 18% (and gains 0.54 e)", "closest_of_those_metals": "In–In at 2.78 Å, against 3.64 in the perfect film"}, "film's_change": {"furthest_move": "In by 0.54 Å", "move_over_0.5_Å": "1 In", "bonds_broken": "1 In–O"}, "atoms_within_3.5_Å_xyz": "In -0.81 -1.14 -0.56; In 0.94 0.99 -0.92; In 0.98 -1.05 2.13; O -0.30 -2.37 1.10; O 0.62 2.55 0.48; O 2.34 -1.34 0.50; O -0.59 0.34 2.65; O -2.31 1.57 0.16; O -2.79 -1.08 0.42; O -1.75 -0.43 -2.44; In -2.52 0.39 1.91; O 0.14 -2.56 -1.99; O 3.06 0.96 -0.55; O -0.06 2.24 -2.48; O 2.07 0.64 2.66; O 1.31 0.04 -3.24; In -2.06 1.69 -2.26", "formation_energy_eV": {"r²SCAN": 2.82, "HSE06": 2.57, "DD-PBE0": 2.62, "HISS": 3.05, "HSE06, relaxed": 2.57}}], "level_(+2/0)_from_the_conduction_edge_eV": {"r²SCAN": 0.59, "HSE06": 0.46, "DD-PBE0": 0.11, "HISS": 0.21, "HSE06, relaxed": 0.41}, "methods_agree_on_its_sign": true, "notes": ["The defect was undone at 60 minima of charge +2, and gains of up to 0.13 eV were added back at 70 of all 613."], "run_times": ["rough r²SCAN relaxations of a search, in our DFT code, 88 runs (173 atoms): 254 to 757 s each on 8 vCPUs (AMD EPYC, Intel Xeon).", "relaxations with a learned potential, and not DFT, 2 runs (173 atoms): 49 to 64 s each on one shared H100.", "rough r²SCAN relaxations of a search, in our DFT code, 37 runs (173 to 174 atoms): 7 to 64 s each on one H200.", "anneals by molecular dynamics, and relaxations with a learned potential, and not DFT, 2 runs (173 atoms): 339 to 423 s each on one shared H100.", "r²SCAN single points at the search's sites, with the search for lower states, in our DFT code, 7 runs (173 atoms): 45 to 88 s each on one H200.", "r²SCAN relaxation and single point, in our DFT code, 8 runs (173 to 174 atoms): 12 to 16 s each on one H200.", "single points in HSE06, DD-PBE0, HISS, with the search for lower states, in our DFT code, 16 runs (173 to 174 atoms): 37 to 54 s each on one H200.", "HSE06 relaxation and single point, in our DFT code, 8 runs (173 to 174 atoms): 20 to 23 s each on one H200.", "single points in r²SCAN, HSE06, DD-PBE0, HISS, with the search for lower states, in our DFT code (174 atoms): 120 s on one H200.", "single points in HSE06, with the search for lower states, in our DFT code (174 atoms): 36 s on one H200.", "the whole cell's rough r²SCAN force constants, by finite differences, in our DFT code, 13 runs (173 atoms): 126 to 136 s each on one H200.", "r²SCAN saddle search and single point, in our DFT code, 8 runs (173 atoms): 13 s each on one H200.", "HSE06 saddle search and single point, in our DFT code, 8 runs (173 atoms): 27 to 37 s each on one H200.", "the molecule O₂ in each method, in our DFT code (2 atoms): 291 s on 8 vCPUs (AMD EPYC)."]}